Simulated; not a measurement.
{"formula": "Ru2GaSn", "space_group": "P4/mmm", "property": "plasma frequency and Fermi velocity", "method": {"name": "r²SCAN", "program": "The DFT code and BoltzTraP2 26.3.1", "known_error": "In our tests on 28 metals, its plasma frequencies missed the measured ones by 13% in the median and were mostly too high, most of all in the magnets Fe and FeSn, at 1.7 and 2.6 times the measured."}, "notes": ["BoltzTraP2 interpolated the bands from 1980 irreducible k-points. The sums over the Fermi surface are at 300 K, without spin–orbit coupling. The plasma frequency is Drude's, unscreened. All electrons are taken to have one mean free path λ, which isn't calculated. Correlations that make electrons heavier are left out."], "values": {"plasma_frequency_eV": 6.06, "rms_fermi_velocity_1e5_m_per_s": 7.92, "resistivity_times_mean_free_path_1e-16_ohm_m2": 11.4, "lowest_plasma_frequency_eV": 6.03, "highest_plasma_frequency_eV": 6.13, "resistivity_times_mean_free_path_along_best_axis_1e-16_ohm_m2": 11.2, "resistivity_times_mean_free_path_along_worst_axis_1e-16_ohm_m2": 11.5}, "structure": {"cell": {"a": 4.384, "c": 3.119}, "sites": [["Ru", "2e", 0, 0.5, 0.5], ["Ga", "1a", 0, 0, 0], ["Sn", "1c", 0.5, 0.5, 0]], "relaxed_in": "r²SCAN", "starting_structure": "a calculated one from the Alexandria database"}, "ground_state": {"method": "r²SCAN", "program": "dft", "energy_above_hull_meV_per_atom": 39, "magnetic_order": "none"}, "notes_on_the_results": {"notes": ["The plasma frequency is 6.03 eV in the ab plane and 6.13 along c, with a root mean square of 6.06. On their own k-mesh, these sums have 0.34 states per eV and atom at the Fermi level.", "The resistivity times λ is 11.5 × 10⁻¹⁶ Ω m² in the ab plane and 11.2 along c, with a harmonic mean of 11.4.", "The remaining notes are on the crystal's structure and ground state.", "Another structure of this formula, one built by analogy with a form of Ru₂GaGe, in space group Fm-3m, lies 18 meV per atom below the crystal."]}, "run_times": {"this_property": ["r²SCAN single point with band energies, 6 runs (4 atoms, 784 k-points): from 6 s (bands at 135 k-points) to 12 s (bands at 320 k-points) on 4 vCPUs (Intel Xeon), summing to 56 s.", "r²SCAN single point with band energies (4 atoms, 784 k-points, bands at 1,980 k-points): 8 s on 16 vCPUs (Intel Xeon).", "BoltzTraP2, band interpolation and Boltzmann transport, 4 runs (4 atoms, 4 bands): from 7 s (135 irreducible k-points) to 26 s (1,980 irreducible k-points) on 4 vCPUs (AMD EPYC), summing to 48 s.", "Together these used 9.1 vCPU-minutes."]}}